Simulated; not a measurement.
{"formula": "(SBr3)(AsF6)", "space_group": "P2_1/c", "property": "electric field gradients and quadrupole couplings", "method": {"name": "r²SCAN+rVV10", "program": "dft", "known_error": "In our tests on 74 crystals, 83 quadrupole couplings of various elements lay typically 10% from the measured ones, and within 25% four times in five, though small ones can be far off."}, "notes": ["The gradients are for atoms at rest. Vzz is the tensor's principal value of largest size. A coupling is the size of eQVzz/h, for the isotope's tabulated quadrupole moment Q (Stone, IAEA, INDC(NDS)-0833, 2021). A site's number counts its element's sites in the structure's order.", "The remaining notes are on the crystal's structure and ground state.", "In a crystal of molecules, the gap in r²SCAN+rVV10 was typically 35 to 45% narrower than by G₀W₀ in our tests."], "values": {"sites": {"As": {"Vzz_1e21_V_per_m2": -1.18, "asymmetry": 0.47, "isotope": "75As", "quadrupole_coupling_size_MHz": 8.86, "highest_NQR_line_MHz": 4.59}, "S": {"Vzz_1e21_V_per_m2": -15.3, "asymmetry": 0.05, "isotope": "33S", "quadrupole_coupling_size_MHz": 25.7, "highest_NQR_line_MHz": 12.9}, "Br1": {"Vzz_1e21_V_per_m2": 94.0, "asymmetry": 0.03, "Vzz_axis": "towards a neighbouring S", "isotope": "79Br", "quadrupole_coupling_size_MHz": 702, "highest_NQR_line_MHz": 351}, "Br2": {"Vzz_1e21_V_per_m2": 94.5, "asymmetry": 0.02, "Vzz_axis": "towards a neighbouring S", "isotope": "79Br", "quadrupole_coupling_size_MHz": 706, "highest_NQR_line_MHz": 353}, "Br3": {"Vzz_1e21_V_per_m2": 95.9, "asymmetry": 0.04, "Vzz_axis": "towards a neighbouring S", "isotope": "79Br", "quadrupole_coupling_size_MHz": 716, "highest_NQR_line_MHz": 358}, "F1": {"Vzz_1e21_V_per_m2": 19.8, "asymmetry": 0.01}, "F2": {"Vzz_1e21_V_per_m2": 19.9, "asymmetry": 0.02}, "F3": {"Vzz_1e21_V_per_m2": 19.6, "asymmetry": 0.03}, "F4": {"Vzz_1e21_V_per_m2": 18.5, "asymmetry": 0.11}, "F5": {"Vzz_1e21_V_per_m2": 19.1, "asymmetry": 0.1}, "F6": {"Vzz_1e21_V_per_m2": 19.7, "asymmetry": 0.02}}}, "structure": {"cell": {"a": 7.759, "b": 9.157, "c": 11.95, "beta": 98.91}, "sites": [["As", "4e", 0.204, 0.2293, 0.0656], ["S", "4e", 0.1968, 0.6984, 0.7094], ["Br", "4e", 0.2027, 0.586, 0.2834], ["Br", "4e", 0.2665, 0.5532, 0.8525], ["Br", "4e", 0.4244, 0.6979, 0.6237], ["F", "4e", -0.0019, 0.2128, 0.5035], ["F", "4e", 0.1256, 0.0546, 0.0825], ["F", "4e", 0.1574, 0.2218, 0.6981], ["F", "4e", 0.2482, 0.1807, 0.9309], ["F", "4e", 0.2871, 0.0961, 0.5478], ["F", "4e", 0.4119, 0.1733, 0.1242]], "relaxed_in": "r²SCAN+rVV10", "starting_structure": "a calculated one from the Materials Project"}, "ground_state": {"method": "r²SCAN+rVV10", "program": "dft", "energy_above_hull_meV_per_atom": 0, "magnetic_order": "none"}, "notes_on_the_results": {"notes": ["By Löwdin's projections, Br1's p orbital along the axis of Vzz holds 1.08 electrons, and the two across it 1.91 each on average; Br2's p orbital along the axis of Vzz holds 1.07 electrons, and the two across it 1.91 each on average; Br3's p orbital along the axis of Vzz holds 1.07 electrons, and the two across it 1.92 each on average. These counts move charge from anions to cations, so they compare only between sites with like neighbours, and to about 0.03 electron. In our tests such counts followed large changes of a gradient, but not always those of about 10%."]}, "run_times": {"this_property": ["r²SCAN+rVV10 single point with electric field gradients (44 atoms, 54 k-points): 28 s on 16 vCPUs (Intel Xeon).", "r²SCAN+rVV10 single point (44 atoms, 54 k-points): 94 s on 16 vCPUs (Intel Xeon).", "Together these used 33 vCPU-minutes."]}}